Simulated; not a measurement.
{"formula": "Nd3Si2O8Cl", "space_group": "C2/c", "property": "band gap", "method": {"name": "HSE06, without phonons or spin–orbit coupling", "program": "our DFT code"}, "notes": ["Real 4f levels can lie within the gap, and absorb light below it.", "The remaining notes are on the crystal's structure and ground state.", "Nd is calculated as trivalent, with its 4f electrons held in the core, so their moment and levels are left out. Its PAW file is pslibrary's, regenerated with an added f projector that was set by agreement with VASP."], "values": {"band_gap_eV": 6.85, "gap_type": "direct", "valence_top_at": "Γ", "conduction_bottom_at": "Γ", "least_direct_gap_eV": 6.85}, "structure": {"cell": {"a": 14.138, "b": 6.423, "c": 8.778, "beta": 98.27}, "sites": [["Nd", "4e", 0, 0.0729, 0.25], ["Nd", "8f", 0.1861, 0.394, 0.672], ["Si", "8f", 0.1583, 0.0536, 0.0259], ["O", "8f", 0.0773, 0.1265, 0.5334], ["O", "8f", 0.1452, 0.2375, 0.1464], ["O", "8f", 0.1541, 0.1127, 0.8458], ["O", "8f", 0.238, 0.4416, 0.419], ["Cl", "4e", 0, 0.5234, 0.25]], "relaxed_in": "r²SCAN", "starting_structure": "a measured one from the Crystallography Open Database"}, "ground_state": {"method": "r²SCAN", "program": "our DFT code", "energy_above_hull_meV_per_atom": 0, "band_gap_eV": 5.82, "magnetic_order_without_4f_moments": "none"}, "notes_on_the_results": {"on_the_method": {"known_error": "In our tests on 19 crystals other than halides to which it gave over 6 eV, HSE06 missed the measured gap, mostly an edge of absorption, by 0.65 eV on average, and was usually too narrow."}}, "run_times": {"this_property": ["Our DFT code, HSE06 single point with band energies (28 atoms, 18 k-points, bands at 5 k-points): 4.2 min on 16 vCPUs (AMD EPYC)."]}}